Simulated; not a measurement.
{"formula": "Cs4Ca3H10", "space_group": "I4/mmm", "property": "refractive index and optical absorption", "method": {"name": "r²SCAN by independent particles, moved to HSE06's gap, without excitons, local fields, phonons or spin–orbit coupling", "program": "dft", "known_error": "In our tests on 54 crystals with direct gaps over 1.2 eV, it missed the refractive index measured below the gap by 3% on average, while Abbe numbers were about a quarter too high, and absorption near the edge was often only half the measured."}, "notes": ["Coordinates of k are in the reciprocal axes of the conventional cell.", "The remaining notes are on the crystal's structure and ground state.", "The gap in r²SCAN is typically 20 to 30% too narrow, by our tests."], "values": {"refractive_index_at_long_wavelengths": 1.74, "electronic_permittivity": 3.02, "refractive_index_at_589_nm": 1.78, "birefringence_at_long_wavelengths": 0.0, "birefringence_at_589_nm": 0.001, "abbe_number": 22, "onset_of_direct_absorption_at_1_per_μm_eV": 4.1, "onset_above_band_gap_eV": 0.0, "onset_of_direct_absorption_at_10_per_μm_eV": 4.58, "direct_absorption_at_589_nm_per_μm": 0, "efficiency_of_an_ideal_solar_cell_0.5_μm_thick_by_direct_absorption_percent": 0.0}, "structure": {"cell": {"a": 4.598, "c": 33.935}, "sites": [["Cs", "4e", 0, 0, 0.2966], ["Cs", "4e", 0, 0, 0.4321], ["Ca", "2a", 0, 0, 0], ["Ca", "4e", 0, 0, 0.136], ["H", "4c", 0, 0.5, 0], ["H", "4e", 0, 0, 0.0678], ["H", "4e", 0, 0, 0.2034], ["H", "8g", 0, 0.5, 0.1362]], "relaxed_in": "r²SCAN", "starting_structure": "a calculated one from the Alexandria database"}, "ground_state": {"method": "r²SCAN", "program": "dft", "energy_above_hull_meV_per_atom": 4, "magnetic_order": "none"}, "notes_on_the_results": {"notes": ["Every transition is moved up by 0.64 eV, which makes the least direct gap 4.10 eV, as in HSE06. That is also its band gap.", "The transition across r²SCAN's least direct gap, at the zone-boundary point k = (0.5, 0, 0.5), is allowed: its Kane energy 2|p|²/m is 1.03 eV, as a mean over polarisations (1.4 across c and 0.34 along c).", "The polarisations' onsets lie close together: their spread, from where one reaches 1 per μm to where all do, is 0.04 eV.", "Up to 11 eV, the mean ε₂, smoothed by 0.1 eV, has peaks of 3.8 at 6.3 eV and 5.0 at 7.9 eV.", "The onsets share the error of HSE06's gap. In our tests on crystals other than halides to which it gave 4 to 6 eV, HSE06 missed 14 measured band gaps by 0.4 eV on average, nearly always too narrow, and 28 edges of absorption by as much, either way."]}, "run_times": {"this_property": ["HSE06 single point with band energies (17 atoms, 25 k-points, bands at 4 k-points): 10 s on 16 vCPUs (AMD EPYC).", "r²SCAN single point with independent-particle optics (17 atoms, 49 k-points, 122 bands, k·p interpolation between the k-points): 44 s on 4 vCPUs (Intel Xeon).", "r²SCAN single point with independent-particle optics (17 atoms, 49 k-points, 1 k-point for the optics, 47 empty bands): 17 s on 4 vCPUs (Intel Xeon).", "Together these used 6.7 vCPU-minutes."]}}